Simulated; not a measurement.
{"formula": "C6H3I3", "space_group": "P2_12_12_1", "property": "Bader charges", "method": {"name": "r²SCAN+rVV10, with Bader's analysis of the density", "program": "our DFT code", "known_error": "In our tests on over 100 crystals, our DFT code's and VASP's mean charges of an element differed by 0.01 e in the median, and by about 0.3 e at most, in perchlorates, where our DFT code's match a calculation with all the electrons."}, "notes": ["Sites are numbered by element in the order of the structure's list, and are given only where an element's atoms differ by 0.05 e or more.", "A Bader charge is not an oxidation state: in a salt it's usually smaller, and in an alloy it also counts how the atoms share the space.", "Our own script averages the atoms' charges, and gives any maximum of the density on a bond between two like atoms of a non-metal or metalloid to those atoms.", "The values leave out spin–orbit coupling.", "The remaining notes are on the crystal's structure and ground state.", "In a crystal of molecules, the gap in r²SCAN+rVV10 was typically 35 to 45% narrower than by G₀W₀ in our tests.", "With spin–orbit coupling a gap in r²SCAN+rVV10 is usually too narrow, so it needn't be nearer the real one than the gap without."], "caution": "The crystal's structure or ground state is in some doubt; see the notes after the results.", "structure": {"cell": {"a": 4.31, "b": 14.163, "c": 14.393}, "sites": [["C", "4a", 0.007, 0.1849, 0.2809], ["C", "4a", 0.0649, 0.5982, 0.2587], ["C", "4a", 0.0967, 0.7698, 0.2562], ["C", "4a", 0.1388, 0.3189, 0.8773], ["C", "4a", 0.219, 0.2339, 0.8354], ["C", "4a", 0.2502, 0.4018, 0.8378], ["H", "4a", 0.0179, 0.0329, 0.2716], ["H", "4a", -0.0078, 0.3207, 0.9384], ["H", "4a", 0.0389, 0.8364, 0.2237], ["I", "4a", 0.0541, 0.1074, 0.8937], ["I", "4a", 0.1312, 0.5311, 0.8996], ["I", "4a", 0.2365, 0.8115, 0.9051]], "relaxed_in": "r²SCAN+rVV10", "starting_structure": "a measured one from the Crystallography Open Database"}, "values": {"mean_charges_e": {"C": -0.11, "H": 0.09, "I": 0.12}, "charges_of_unlike_sites_e": {"C1": -0.26, "C2": 0.04, "C3": 0.04, "C4": 0.04, "C5": -0.26, "C6": -0.26}, "mean_basin_volumes_Å3": {"C": 11.1, "H": 6.6, "I": 44.5}}, "ground_state": {"method": "r²SCAN+rVV10", "program": "our DFT code", "energy_above_hull_meV_per_atom": 263, "magnetic_order": "none"}, "notes_on_the_results": {"notes": ["The remaining notes are on the crystal's structure and ground state.", "The ground state's band edges weren't searched for again with spin–orbit coupling, so its gap with that may be too wide."]}, "run_times": {"this_property": ["Our DFT code, r²SCAN+rVV10 single point with Bader charges (48 atoms, 48 k-points): 53 s on 16 vCPUs (Intel Xeon)."]}}